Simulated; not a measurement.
{"formula": "Bi2MoO6", "space_group": "Pbca", "property": "large polarons", "method": {"name": "r²SCAN, by Fröhlich's model and Feynman's solution of it, from the band masses, the Born charges and the vibrations at Γ", "program": "dft", "known_error": "In our tests on six simple semiconductors and halides, the electrons' coupling lay within 20% of the value that follows from measurements in five (listed by Devreese, arXiv:cond-mat/0004497) and was half of it in CuCl (whose measured phonon we took from memory), and holes, edges of d or f bands and compounds of Pb, Bi or Po weren't tested."}, "notes": ["The values leave out spin–orbit coupling.", "The remaining notes are on the crystal's structure and ground state.", "A real form can lie above another if it is made at high pressure or temperature. DFT can also misrank two forms, as r²SCAN puts rutile above anatase, and hcp Co above bcc."], "caution": "Some of these results are doubtful; see the notes after them.", "structure": {"cell": {"a": 5.352, "b": 16.7, "c": 5.354}, "sites": [["Bi", "8c", 0.033, 0.1725, 0.4792], ["Mo", "4a", 0, 0, 0], ["O", "8c", 0.0112, 0.61, 0.4302], ["O", "8c", 0.2143, 0.5166, 0.7861], ["O", "8c", 0.2284, 0.7502, 0.7439]], "relaxed_in": "r²SCAN", "starting_structure": "a calculated one from the Materials Project"}, "values": {"electron_frohlich_coupling": null, "electron_polaron_binding_meV": null, "electron_polaron_mass_m_e": null, "hole_frohlich_coupling": null, "hole_polaron_binding_meV": null, "hole_polaron_mass_m_e": null, "mean_longitudinal_polar_phonon_meV": null}, "ground_state": {"method": "r²SCAN", "program": "dft", "energy_above_hull_meV_per_atom": 57, "magnetic_order": "none"}, "notes_on_the_results": {"notes": ["A vibration at Γ is imaginary, at 365i cm⁻¹, so the crystal would distort. That vibration's kinetic energy is 61% O and 39% Mo. The model can't be solved with that vibration. ε∞, which doesn't depend on the vibrations, is 7.98.", "The remaining notes are on the crystal's structure and ground state.", "The crystal lies 57 meV per atom above another structure of this formula, a measured one (COD 9011351) in space group Pca2_1.", "The ground state's band edges weren't searched for again with spin–orbit coupling, so its gap with that may be too wide.", "In r²SCAN, a gap as narrow as this crystal's is often half the real one, or less."]}, "run_times": {"this_property": ["r²SCAN DFPT Γ-point phonons, permittivity and Born charges with their ground state (36 atoms, 100 k-points, further k-points of its own for the field's response): 9.1 min on 16 vCPUs (Intel Xeon).", "r²SCAN single point with band energies, 5 runs (36 atoms, 50 k-points): from 9 s (bands at 10 k-points) to 91 s (bands at 197 k-points) on 16 vCPUs, summing to 2.7 min.", "Together these used 3.1 vCPU-hours."]}}